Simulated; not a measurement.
{"material": "amorphous Hf₈₇Si₁₃ oxynitride with 31% N", "nominal_atomic_percent": {"Hf": 31.85, "N": 19.65, "O": 43.74, "Si": 4.76}, "how_its_cells_were_made": "The learned potential PET-MAD-S 1.6 cooled 6 melts of about 102 atoms (starting temperature 4100 to 4400 K) at 90 to 98 K/ps, with its pressure corrected to DFT's, to 45% of their starting temperature, and then to 300 K in a few ps. VASP, in r²SCAN+rVV10 without spin, then relaxed each glass's atoms and volume at 0 K. Springs kept the hot anions from pairing. So fast a quench leaves more disorder than a real glass has, and the composition may really crystallise or unmix.", "cell": "Number 5 of 6. One cell's values scatter about the glass's.", "atoms_in_the_cell": {"Hf": 33, "N": 20, "O": 46, "Si": 5}, "structure": {"method": "A learned potential's quench, last relaxed in r²SCAN+rVV10 by our DFT code.", "cubic_cell_side_angstrom": 10.827, "positions_angstrom": {"Hf": [[10.33, 6.3, 3.3], [4.65, 4.92, 7.45], [1.05, 1.28, 2.53], [10.48, 9.28, 5.1], [5.09, 8.36, 1.29], [7.6, 2.34, 1.95], [3.86, 8.27, 8.96], [2.05, 8.98, 2.86], [9.64, 5.87, 6.54], [2.09, 6.15, 1.08], [9.17, 0.99, 7.93], [1.1, 6.38, 8.72], [5.94, 10.82, 7.63], [7.38, 10.18, 0.04], [2.36, 3.96, 4.65], [7.51, 7.67, 4.26], [3.49, 10.11, 5.53], [3.08, 0.46, 10.75], [2.79, 3.72, 9.83], [2.14, 7.35, 5.7], [8.3, 4.03, 8.52], [6.79, 6.55, 9.49], [6.04, 2.49, 9.9], [4.36, 3.55, 1.95], [8.89, 8.6, 8.25], [7.28, 5.45, 1.57], [4.37, 6.41, 3.79], [1.06, 9.83, 7.93], [9.53, 2.95, 4.76], [10.01, 4.31, 0.21], [4.52, 0.3, 2.67], [10.79, 9.38, 0.12], [5.73, 2.17, 4.86]], "N": [[7.48, 3.24, 4.19], [9.8, 2.81, 9.43], [5.65, 3.76, 6.1], [8.46, 4.23, 6.41], [7.41, 1.38, 0.18], [10.79, 8.22, 9.11], [3.62, 9.84, 1.36], [3.43, 5.64, 5.48], [5.46, 10.73, 4.43], [9.91, 9.97, 7.01], [0.13, 10.32, 3.32], [8.32, 5.31, 10.45], [0.86, 7.62, 4.04], [8.31, 9.79, 4.02], [9.12, 9.97, 1.18], [1.53, 9.46, 5.93], [6.25, 4.51, 8.9], [10.56, 0.21, 9.44], [3.54, 8.35, 4.49], [8.45, 6.73, 2.75]], "O": [[6.01, 6.62, 0.53], [7.19, 0.82, 6.03], [7.41, 2.12, 8.31], [2.29, 7.86, 7.72], [0.79, 6.17, 6.67], [2.66, 7.11, 10.18], [9.11, 1.34, 3.02], [0.27, 5.39, 1.73], [1.11, 4.92, 10.31], [7.69, 10.35, 8.61], [2.7, 0.05, 3.74], [4.5, 1.22, 6.44], [2.55, 9.83, 9.5], [2.79, 5.09, 8.36], [3.91, 2.89, 4.04], [0.97, 8.03, 1.31], [3.45, 7.31, 2.09], [5.85, 7.77, 3.13], [1.26, 10.77, 0.89], [8.03, 8.29, 10.03], [5.15, 0.62, 9.33], [4.18, 2.4, 0.0], [6.19, 10.04, 1.66], [2.38, 2.98, 6.34], [8.8, 3.95, 1.84], [5.1, 6.8, 8.21], [1.71, 1.99, 9.91], [5.52, 5.04, 2.78], [10.37, 4.87, 4.7], [9.35, 7.49, 5.32], [10.14, 5.28, 8.42], [5.46, 8.81, 10.12], [3.99, 2.88, 8.32], [6.71, 6.0, 5.12], [5.69, 1.95, 2.63], [4.47, 9.51, 7.33], [8.13, 6.81, 7.76], [2.83, 4.97, 2.87], [6.26, 3.66, 0.88], [6.92, 9.06, 6.07], [3.54, 4.78, 0.49], [0.73, 2.73, 3.89], [2.94, 1.74, 1.89], [9.91, 1.86, 6.3], [0.01, 2.25, 0.93], [2.3, 0.67, 7.5]], "Si": [[7.02, 10.31, 5.03], [7.05, 4.41, 5.43], [0.06, 1.72, 10.16], [9.3, 10.5, 2.79], [3.22, 1.93, 7.2]]}}, "density": {"method": "The volume that VASP's r²SCAN+rVV10 gave after the learned potential's quench.", "known_error": "It was 4% from the measured density (root mean square) in 45 oxide glasses and dense films.", "g_per_cm3": 9.22}, "thermal_conductivity": {"method": "Calculated by the harmonic theory of Allen and Feldman, in r²SCAN+rVV10 without spin, by our plane-wave PAW DFT code. That relaxed the cell's atoms again at its volume, to 0.003 eV/Å, and found its force constants by perturbation theory, at 500 eV and Γ. They were interpolated to 4×4×4 wavevectors, with the long-ranged forces of the Born charges. A mode's diffusivity sums its couplings to the others by the heat flux, and we gave that sum's delta function a Gaussian's standard deviation of 1.2 meV, which is four spacings of the lower half of the modes. The modes have Bose–Einstein statistics, and the structure is frozen at every temperature. Anharmonicity, the long free paths of sound waves, any electrons' heat and a film's interfaces are left out.", "known_error": "It usually reads low, and it failed its check on films. For about 55 bulk oxide glasses at room temperature, it gave a median 0.8 of the measured value, and 0.65 to 1.1 for eight in ten. About a quarter of those were measured as diffusivities, which we multiplied by our own heat capacities. For 19 oxide and nitride films the median was 0.8 too, but that range was 0.5 to 1.6, and it predicted the changes between one laboratory's films no better than assuming none. In–Zn and In–Ga–Zn oxides read 0.45 to 0.75, and no oxide of Hf or Zr could be checked. Other temperatures are nearly unchecked, and the cold values can be much lower still, as Si₃N₄'s was at 100 K.", "at_300_k_w_per_m_k": 0.798, "along_x_y_and_z_at_300_k_w_per_m_k": [0.786, 0.791, 0.817], "by_temperature_w_per_m_k": {"100 K": 0.395, "150 K": 0.539, "200 K": 0.652, "250 K": 0.736, "300 K": 0.798, "400 K": 0.877, "500 K": 0.921, "600 K": 0.948}}, "dielectric_response": {"method": "Perturbation theory in r²SCAN+rVV10 by our DFT code, on a shifted 2×2×2 mesh, with the ions' part from the harmonic modes at Γ. One soft mode can dominate that part in a cell.", "known_error": "These weren't themselves checked against measurements. In 356 oxide cells both constants were a median 2% above those of a method in VASP, whose static constant erred by about 25% against measured oxides. That one was 1.6 to 1.8 times too high for five of nine films with much La or Zr, and only 0.4 to 0.6 of the four highest measured constants, those of Nb₂O₅, SrTa₂O₆, LaLuO₃ and a bismuth borate.", "electronic_dielectric_constant": 5.15, "static_dielectric_constant": 24.1, "mean_born_charges_e": {"Hf": 4.94, "N": -3.1, "O": -2.57, "Si": 3.41}}, "run_times": ["r²SCAN+rVV10 relaxation, perturbation theory with a field and Allen–Feldman sums in our DFT code (104 atoms): 897 s on 16 vCPUs (AMD EPYC)."]}